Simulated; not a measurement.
{"defect": "Ti in place of Ga", "passivant": "H", "place": "2.3 Å into the β-Ga₂O₃ from interface 1, β-Ga₂O₃(-201) under amorphous Al₂O₃", "stack": "amorphous Al₂O₃ on β-Ga₂O₃(-201)", "series": ["H beside an impurity on one Ga site of β-Ga₂O₃ (at Ga49) in a stack of amorphous Al₂O₃ on β-Ga₂O₃(-201), by the impurity"], "model": "The clean cell has 270 atoms and is 10.6 × 10.6 Å in the plane. It repeats 14 Å of β-Ga₂O₃ and 11 Å of amorphous Al₂O₃, with no vacuum. The periodic stack has 14 Å of β-Ga₂O₃(-201), at its own lattice, and 11 Å of amorphous Al₂O₃, with two abrupt interfaces and no hydrogen. The glass was melted and quenched between the crystal's faces, with springs to keep the crystal whole, on the learned potential NEP89, and then annealed on the learned potential PET-MAD, while a restraint kept the layers from polarising along the normal. This one was chosen from 8 that r²SCAN relaxed, by their energies, gaps, built-in fields and odd coordinations. r²SCAN aged it by keeping whichever of 350 local disturbances lowered it, and relaxed its atoms and its period. It keeps a mean in-plane tension of 4 GPa, the interfaces' own included. It is one model of many possible local structures. The Al₂O₃ has partly ordered, following the crystal, with its O in five planes, so it is no true glass, though its band edges are taken as the glass's.", "method": "Plane-wave PAW DFT in our DFT code, with waves that fade out about a cutoff of 510 eV and end at 561, the one k-point (¼, ¼, ¼) and 0.01 eV of Gaussian smearing. The meta-GGA r²SCAN and the screened hybrid HSE06 each relaxed all the atoms, at a fixed lattice. The learned potential PET-MAD, which knows no charge, relaxed 46 starts of the bare defect and 78 with the passivant, and proposed their forms. Rough neutral single points, and then the relaxed states' orbitals, suggested which charges could be stable with the Fermi level between about 0.0 and 4.4 eV on HSE06's scale below. No charge past ±4 was tried, nor past ±2 in a cell that differs from the clean one only by an O atom or an added H. r²SCAN relaxed the likeliest forms, and any that were built by rule, with the charge +1, 0 or −1 when bare and +2, +1, 0, −1, −2, −3 or −4 with the passivant. In each charge that the bare defect or the passivated one held, it also relaxed any new form among the lowest two that another learned potential found from those forms and 32 or more distortions. For the bare and the passivated defect that search had two rounds, whose starts and forms are counted together, repeats included. The second had more and other distortions, and handed up to twice as many forms to r²SCAN. HSE06 relaxed the lowest of them, and further starts. Each charge's lowest state was then solved again with a free spin and a search for lower electronic states. A charge counts only if it stays at the defect, and its periodic images are removed by this study's own solution of Komsa and Pasquarello's model for layered dielectrics. The single points are only of the charges that HSE06 holds. So small a cell can't show a shallow level. A layer's band edges are calculated apart, in the same functional on a k-mesh, and lined up by the potential at its inner atoms. They are the bulk material's, and lack a thin layer's confinement, though a monolayer's are those of the lone sheet. A crystal's have r²SCAN's shift from spin–orbit coupling, which nothing else has, and a glass's lie in the tails of its bands. No energy has vibrations or temperature.", "known_errors": "Against 10 measured activation energies of H₂'s reaction with dangling bonds and of the H's loss, with zero-point terms, HSE06 was 0.35 eV off on average (16% of their size). That missed our marks, but beat predicting no change between like cases. The others' mean misses were: HISS 0.36 eV (17%), r²SCAN 0.39 eV (18%). At the Si and Ge of a channel, its barriers counted from H₂ in the gas were on average 0.33 eV too low (21%), and its energies to free an H atom 0.48 eV too high (18%). Some of the measured barriers count from H₂ dissolved in the oxide, which could move that first error by 0.1 eV (6%) either way. Those are all in Si, SiGe, SiC or SiO₂, and no other material's, passivant's or step's energy was checked. r²SCAN's anharmonic X–H stretches were on average 2.6% from 12 measured ones, some of them on free surfaces. That failed our check, as it did no better between like cases than predicting no change. Against 10 measured levels of dangling bonds at Si and SiC under SiO₂, HSE06 was 0.58 eV off on average (28% of the gap). That failed our check, as it did no better between like cases than predicting no change. On Si its +1/0 levels were on average 0.31 eV too low (28%), and its 0/−1 levels 0.13 eV too high (12%). On SiC those of a C adatom over a second-layer C, which may not be the measured centre, were 2.01 eV too high (62%). Against 46 measured levels of main-group defects in bulk crystals, placed in the middle of such stacks' channels, HSE06 gave a value for 43, and was 0.13 eV off on average (7% of the gap). That missed our marks, but beat predicting no change between like cases. Against 24 measured levels of transition metals placed likewise, HSE06 was 0.18 eV off on average (13% of the gap). That passed our check. Against 9 measured levels in insulators, which are less surely assigned, HSE06 gave a value for 7, and was 0.54 eV off on average (8% of the insulator's calculated gap), mostly too low. That missed our marks, but beat predicting no change between like cases. Against 36 measured valence offsets at insulators, HSE06 was 0.73 eV off on average (36% of their size), mostly too low. That missed our marks, but beat predicting no change between like cases. HSE06's isotropic hyperfine couplings were a median of 22% from 9 measured ones. That missed our marks, but beat predicting no change between like cases. This stack's HSE06 barrier for holes from β-Ga₂O₃ into amorphous Al₂O₃, as a mean over its interfaces, is 0.77 eV (14% of the latter layer's calculated gap) under the median of 3 laboratories' measurements, which span 0.8 eV. A 4×4 k-mesh moved r²SCAN's formation energies of seven defects by up to 0.03 eV (about 1%) in a stack on Si that is 12 Å wide, and a Si vacancy's by 0.18 eV (about 5%) in one of 11 Å. The search for forms had one round unless the method says two, and it can miss a lower one, above all in a glass. After one round, a harder search put some charge over 0.1 eV lower in r²SCAN in 18 of 70 random defects, by 0.55 eV on average (19% of those formation energies) and up to 1.3. After two, a third round did so in 8 of 50 others, by 0.47 eV on average (23% of those formation energies) and up to 1.0. A state with fewer than two unpaired electrons had our DFT code's light search for lower electronic states, and its standard one lowered none of 180 such states. In 139 defects, VASP's r²SCAN levels on the same structures differed by 0.02 eV on average (0.8% of the first layer's HSE06 gap). In 73 cases drawn at random, a wider search from another seed found a passivated form over 0.1 eV lower in r²SCAN for 21, by up to 3.44 eV (74% of its binding energy). In 69 cases, VASP's r²SCAN binding energy on the same structures differed by 0.03 eV on average (0.5%).", "notes": ["The lone interstitial: In HSE06's charge +1 it brings the new bond O105–H271.", "In HSE06 the valence band of amorphous Al₂O₃ reaches into the gap of β-Ga₂O₃, to 0.69 eV, so a level or a Fermi level under that lies in that band.", "With the passivant: In charge +2 it lies 0.7 Å into the β-Ga₂O₃ from interface 1, β-Ga₂O₃(-201) under amorphous Al₂O₃.", "With the passivant: In charge +1 it lies 0.8 Å into the β-Ga₂O₃ from interface 1, β-Ga₂O₃(-201) under amorphous Al₂O₃.", "With the passivant: In charge 0 it lies 3.5 Å into the β-Ga₂O₃ from interface 1, β-Ga₂O₃(-201) under amorphous Al₂O₃.", "With the passivant: In charge −1 it lies 3.5 Å into the β-Ga₂O₃ from interface 1, β-Ga₂O₃(-201) under amorphous Al₂O₃.", "With the passivant: At a level outside the gap of β-Ga₂O₃, one of the two charges would in time give its carrier to those bands. It stays at the defect here, since this thin cell's gap is wider or its own atoms hold it."], "conventions": "Edges, levels and orbitals count from each functional's own valence edge of β-Ga₂O₃, where that layer comes nearest to the bare defect, though a lone interstitial inside that layer counts from the edge at its own place. A built-in field makes that edge vary with depth, which moves any energy that changes the charge. A binding energy is what it takes to remove the passivant, and a reaction energy is negative where passivation gives energy off. An energy at an edge or at mid-gap has the Fermi level there in β-Ga₂O₃, and each defect in its lowest held charge. Atoms keep their numbers in the clean stack, added ones follow those, and z runs across the layers. Each near atom is at its periodic image nearest the defect, so a bond may cross the cell's edge. An IAO charge is an atom's charge in our DFT code's intrinsic atomic orbitals.", "band_edges_eV": {"HSE06": {"β-Ga₂O₃": {"valence": 0.0, "conduction": 4.19}, "amorphous Al₂O₃": {"valence": 0.69, "conduction": 6.12}}, "HISS": {"β-Ga₂O₃": {"valence": 0.0, "conduction": 5.35}, "amorphous Al₂O₃": {"valence": 0.75, "conduction": 7.26}}, "TASK": {"β-Ga₂O₃": {"valence": 0.0, "conduction": 4.22}, "amorphous Al₂O₃": {"valence": 0.74, "conduction": 6.86}}, "r²SCAN": {"β-Ga₂O₃": {"valence": 0.0, "conduction": 3.02}, "amorphous Al₂O₃": {"valence": 0.68, "conduction": 5.05}}, "G₀W₀ from HSE06, in the bulk crystal, on HSE06's scale, with no like correction to the defect's levels": {"known_error": "G₀W₀'s edges aren't shown to be better than the hybrids'. It has no vertex terms or vibrations, its gap of Si is 1.41 eV, or 26% over the 1.12 measured at room temperature, and a start from r²SCAN made seven crystals' gaps 6 to 15% narrower.", "β-Ga₂O₃": {"valence": -1.09, "conduction": 4.38}}}, "binding_energy_eV": {"against a free H atom": {"with both in charge +1": {"HSE06": 1.89, "HISS": 2.38, "r²SCAN": 1.54}, "with both in charge 0": {"HSE06": 0.61, "HISS": 0.1, "r²SCAN": 1.08}, "at the valence edge": {"HSE06": 5.25, "HISS": 5.95, "r²SCAN": 4.39}, "at mid-gap": {"HSE06": 3.15, "HISS": 3.28, "r²SCAN": 2.88}, "at the conduction edge": {"HSE06": 1.24, "HISS": 1.14, "r²SCAN": 1.54}}, "against interstitial H, as found at one place 4.3 Å into the β-Ga₂O₃": {"at the valence edge, where HSE06 gives that the charge +1": {"HSE06": -0.05, "r²SCAN": -0.06}, "at mid-gap, where HSE06 gives that the charge +1": {"HSE06": -0.05, "r²SCAN": -0.06}, "at the conduction edge, where HSE06 gives that the charge +1": {"HSE06": 0.13, "r²SCAN": 0.1}}}, "effect on the gap of β-Ga₂O₃": {"bare, it has a deep level in the gap; with the passivant, it has a deep level in the gap": ["HSE06", "HISS", "TASK", "r²SCAN"]}, "lowest_held_charges_as_the_Fermi_level_rises_through_that_gap": {"bare": {"HSE06": ["+1", "0"], "HISS": ["+1", "0"], "TASK": ["+1", "0"], "r²SCAN": ["+1", "0"]}, "passivated": {"HSE06": ["+2", "+1"], "HISS": ["+2", "+1", "−1"], "TASK": ["+2", "+1", "−1"], "r²SCAN": ["+2", "+1"]}}, "charge_transition_levels_eV": {"bare": {"+1/0": {"HSE06": 3.54, "HISS": 3.77, "TASK": 3.3, "r²SCAN": 3.01}}, "passivated": {"+2/+1": {"HSE06": 3.36, "HISS": 3.57, "TASK": 3.15, "r²SCAN": 2.85}, "+1/0, which are never the lowest together in HSE06": {"HSE06": 4.82, "HISS": 6.05, "TASK": 3.83, "r²SCAN": 3.48}, "+1/−1": {"HSE06": 4.43, "HISS": 5.18, "TASK": 3.81, "r²SCAN": 3.49}, "0/−1, which are never the lowest together in HSE06": {"HSE06": 4.05, "HISS": 4.31, "TASK": 3.8, "r²SCAN": 3.5}}}, "agreement_of_the_functionals": {"spread_of_the_binding_energy_at_mid-gap": "0.40 eV, or 13% of HSE06's binding energy", "all_give_the_reaction_with_the_elements_one_sign": true}, "bare_at_mid-gap_in_HSE06": [{"charge": "+1", "net_spin_moment_mu_B": 0, "atoms": [{"atom": "Ti271", "bonds_angstrom": {"O101": 1.86, "O109": 1.871, "O148": 1.923, "O115": 1.989, "O130": 2.078, "O126": 2.123}, "iao_charge": 1.67}], "new_bonds_angstrom": {"O101–Ti271": 1.86, "O109–Ti271": 1.87, "O115–Ti271": 1.99, "O126–Ti271": 2.12, "O130–Ti271": 2.08, "O148–Ti271": 1.92}, "largest_move_of_a_host_atom_angstrom": {"within 5 Å": 0.08, "beyond": 0.03}, "localised_orbitals": [{"eV": 4.32, "spin": "both", "filling": 0.0, "share_on_the_near_atoms": 0.95, "largest_shares": {"Ti271": 0.75}}, {"eV": 4.49, "spin": "both", "filling": 0.0, "share_on_the_near_atoms": 0.96, "largest_shares": {"Ti271": 0.75}}, {"eV": 4.54, "spin": "both", "filling": 0.0, "share_on_the_near_atoms": 0.96, "largest_shares": {"Ti271": 0.75}}], "included_correction_for_periodic_images_eV": 0.1}], "passivated_in_HSE06": [{"charge": "+2", "net_spin_moment_mu_B": 0, "atoms": [{"atom": "Ti271", "bonds_angstrom": {"O101": 1.85, "O109": 1.855, "O148": 1.96, "O115": 1.97, "O130": 2.088, "O126": 2.153}, "iao_charge": 1.67}, {"atom": "H272", "bonds_angstrom": {"O223": 0.971}, "iao_charge": 0.41}, {"atom": "Al169", "bonds_angstrom": {"O269": 1.778, "O239": 1.782, "O200": 1.807, "O243": 1.845}, "bond_angles_degrees": [90.2, 98.8, 101.8, 105.3, 111.7, 141.5], "iao_charge": 1.32, "iao_charge_in_the_clean_stack": 1.34}, {"atom": "O223", "bonds_angstrom": {"H272": 0.971, "Al180": 1.829, "Al182": 1.857}, "bond_angles_degrees": [109.7, 114.7, 117.0], "iao_charge": -0.74}, {"atom": "Al183", "bonds_angstrom": {"O234": 1.769, "O246": 1.785, "O202": 1.84, "O200": 1.874}, "bond_angles_degrees": [96.7, 100.2, 101.7, 104.3, 108.4, 139.1], "iao_charge": 1.34, "iao_charge_in_the_clean_stack": 1.3}, {"atom": "O243", "bonds_angstrom": {"Al189": 1.762, "Al169": 1.845, "Al176": 2.033}, "bond_angles_degrees": [115.0, 117.0, 124.7], "iao_charge": -0.87}], "new_bonds_angstrom": {"O101–Ti271": 1.85, "O109–Ti271": 1.85, "O115–Ti271": 1.97, "O126–Ti271": 2.15, "O130–Ti271": 2.09, "O148–Ti271": 1.96, "Al169–O243": 1.85, "O223–H272": 0.97}, "broken_bonds_angstrom": {"Al169–O223": 2.59, "Al183–O243": 2.53}, "largest_move_of_a_host_atom_angstrom": {"within 5 Å": 0.71, "beyond": 0.13}, "localised_orbitals": [{"eV": 4.18, "spin": "both", "filling": 0.0, "share_on_the_near_atoms": 0.91, "largest_shares": {"Ti271": 0.75}}, {"eV": 4.36, "spin": "both", "filling": 0.0, "share_on_the_near_atoms": 0.94, "largest_shares": {"Ti271": 0.75}}, {"eV": 4.38, "spin": "both", "filling": 0.0, "share_on_the_near_atoms": 0.94, "largest_shares": {"Ti271": 0.75}}], "included_correction_for_periodic_images_eV": 0.28, "near_atoms_angstrom": {"Ti271": [-0.5, 0.53, 1.13], "O101": [-1.07, -0.98, 0.23], "O109": [1.04, 0.2], "Ga44": [0.05, -2.21, -0.67], "Ga43": [2.24, -0.1, -0.67], "O93": [1.69, -1.73, -0.02], "O115": [-1.68, 1.74, 0.13], "O77": [-0.43, 0.46, -2.51], "O148": [0.47, -0.45, 2.52], "O130": [-0.11, 2.28, 2.2], "O126": [-2.28, 0.24, 2.31], "O64": [0.14, -2.29, -2.5], "Ga48": [1.68, 2.72, 1.19], "Ga50": [-2.77, -1.57, 1.23], "O66": [2.31, -0.19, -2.51], "Ga35": [-1.06, -1.08, -3.55], "Ga34": [1.14, 1.03, -3.56], "Ga28": [1.9, -1.94, -3.56], "H272": [-0.17, 0.11, 4.5], "Al180": [-0.18, 2.45, 3.98], "O223": [-0.79, 0.85, 4.62], "Al182": [-2.5, 0.34, 4.11], "O200": [-1.56, -0.45, 6.92], "O239": [0.97, 1.79, 6.84], "Al169": [-0.62, 1.06, 7.19], "O269": [-1.93, 2.24, 7.01], "O246": [-4.38, -0.16, 7.18], "Al183": [-2.89, 0.02, 8.16], "O243": [-0.62, 0.75, 9.01], "O202": [-2.91, -1.58, 9.07], "Al189": [0.76, -0.11, 9.68], "O234": [-3.18, 1.24, 9.4], "Al176": [-1.7, 1.83, 10.36]}}, {"charge": "+1", "net_spin_moment_mu_B": 1, "atoms": [{"atom": "Ti271", "bonds_angstrom": {"O101": 1.99, "O109": 2.0, "O148": 2.008, "O115": 2.018, "O130": 2.121, "O126": 2.176}, "iao_charge": 1.48}, {"atom": "H272", "bonds_angstrom": {"O223": 0.977}, "iao_charge": 0.4}, {"atom": "Al169", "bonds_angstrom": {"O269": 1.778, "O239": 1.779, "O200": 1.801, "O243": 1.857}, "bond_angles_degrees": [90.1, 98.7, 100.6, 104.5, 111.9, 142.4], "iao_charge": 1.32, "iao_charge_in_the_clean_stack": 1.34}, {"atom": "O223", "bonds_angstrom": {"H272": 0.977, "Al180": 1.832, "Al182": 1.86}, "bond_angles_degrees": [106.5, 109.2, 118.9], "iao_charge": -0.75}, {"atom": "Al183", "bonds_angstrom": {"O234": 1.774, "O246": 1.783, "O202": 1.844, "O200": 1.871}, "bond_angles_degrees": [96.5, 99.9, 102.1, 103.9, 108.0, 139.6], "iao_charge": 1.34, "iao_charge_in_the_clean_stack": 1.3}, {"atom": "O243", "bonds_angstrom": {"Al189": 1.761, "Al169": 1.857, "Al176": 2.034}, "bond_angles_degrees": [115.2, 116.5, 125.1], "iao_charge": -0.88}], "new_bonds_angstrom": {"O101–Ti271": 1.99, "O109–Ti271": 2.0, "O115–Ti271": 2.02, "O126–Ti271": 2.18, "O130–Ti271": 2.12, "O148–Ti271": 2.01, "Al169–O243": 1.86, "O223–H272": 0.98}, "broken_bonds_angstrom": {"Al169–O223": 2.62, "Al183–O243": 2.53}, "largest_move_of_a_host_atom_angstrom": {"within 5 Å": 0.7, "beyond": 0.13}, "hirshfeld_spins": {"Ti271": 0.87}, "hyperfine_couplings_MHz": [{"atom": "Ga48", "isotope": "Ga-69", "isotropic": 108.6, "principal_values": [106.8, 107.8, 111.1]}, {"atom": "Ti271", "isotope": "Ti-47", "isotropic": 32.6, "principal_values": [11.1, 22.1, 64.5]}, {"atom": "O101", "isotope": "O-17", "isotropic": 4.7, "principal_values": [-0.3, 6.1, 8.3]}, {"atom": "O109", "isotope": "O-17", "isotropic": 5.1, "principal_values": [0.7, 6.2, 8.2]}], "localised_orbitals": [{"eV": 2.75, "spin": "up", "filling": 1.0, "share_on_the_near_atoms": 0.95, "largest_shares": {"Ti271": 0.8}}, {"eV": 6.0, "spin": "up", "filling": 0.0, "largest_shares": {"Ti271": 0.71}}, {"eV": 6.09, "spin": "up", "filling": 0.0, "share_on_the_near_atoms": 0.52, "largest_shares": {"Ti271": 0.4}}, {"eV": 6.23, "spin": "up", "filling": 0.0, "share_on_the_near_atoms": 0.47, "largest_shares": {"Ti271": 0.33}}], "included_correction_for_periodic_images_eV": 0.03}, {"charge": "0", "net_spin_moment_mu_B": 0, "atoms": [{"atom": "Ti271", "bonds_angstrom": {"O101": 1.834, "O109": 1.851, "O148": 1.941, "O115": 2.012, "O130": 2.093, "O126": 2.13}, "iao_charge": 1.65}, {"atom": "H272", "bonds_angstrom": {"Ga44": 1.666, "Ga43": 1.706}, "bond_angles_degrees": [106.7], "iao_charge": -0.17}], "new_bonds_angstrom": {"Ga43–H272": 1.71, "Ga44–H272": 1.67, "O101–Ti271": 1.83, "O109–Ti271": 1.85, "O115–Ti271": 2.01, "O126–Ti271": 2.13, "O130–Ti271": 2.09, "O148–Ti271": 1.94}, "largest_move_of_a_host_atom_angstrom": {"within 5 Å": 0.23, "beyond": 0.05}, "localised_orbitals": [{"eV": 1.35, "spin": "both", "filling": 1.0, "share_on_the_near_atoms": 0.87, "largest_shares": {"H272": 0.35, "O77": 0.11, "O93": 0.1, "O64": 0.06}}, {"eV": 4.9, "spin": "both", "filling": 0.0, "share_on_the_near_atoms": 0.94, "largest_shares": {"Ti271": 0.72}}, {"eV": 5.0, "spin": "both", "filling": 0.0, "share_on_the_near_atoms": 0.93, "largest_shares": {"Ti271": 0.75}}, {"eV": 5.09, "spin": "both", "filling": 0.0, "share_on_the_near_atoms": 0.6, "largest_shares": {"Ti271": 0.45}}], "included_correction_for_periodic_images_eV": 0.0}, {"charge": "−1", "net_spin_moment_mu_B": 1, "atoms": [{"atom": "Ti271", "bonds_angstrom": {"O148": 1.977, "O101": 1.988, "O109": 2.002, "O115": 2.039, "O130": 2.13, "O126": 2.182}, "iao_charge": 1.48}, {"atom": "H272", "bonds_angstrom": {"Ga44": 1.672, "Ga43": 1.703}, "bond_angles_degrees": [107.6], "iao_charge": -0.18}], "new_bonds_angstrom": {"Ga43–H272": 1.7, "Ga44–H272": 1.67, "O101–Ti271": 1.99, "O109–Ti271": 2.0, "O115–Ti271": 2.04, "O126–Ti271": 2.18, "O130–Ti271": 2.13, "O148–Ti271": 1.98}, "largest_move_of_a_host_atom_angstrom": {"within 5 Å": 0.25, "beyond": 0.05}, "hirshfeld_spins": {"Ti271": 0.87}, "hyperfine_couplings_MHz": [{"atom": "Ga44", "isotope": "Ga-69", "isotropic": 61.0, "principal_values": [58.8, 60.1, 64.0]}, {"atom": "Ti271", "isotope": "Ti-47", "isotropic": 27.6, "principal_values": [5.7, 18.4, 58.6]}, {"atom": "O101", "isotope": "O-17", "isotropic": 4.4, "principal_values": [-0.7, 6.0, 7.9]}, {"atom": "O109", "isotope": "O-17", "isotropic": 4.6, "principal_values": [0.1, 6.0, 7.6]}], "localised_orbitals": [{"eV": 1.88, "spin": "up", "filling": 1.0, "share_on_the_near_atoms": 0.88, "largest_shares": {"H272": 0.36, "O93": 0.09, "O77": 0.09, "O101": 0.06}}, {"eV": 1.9, "spin": "down", "filling": 1.0, "share_on_the_near_atoms": 0.88, "largest_shares": {"H272": 0.36, "O93": 0.09, "O77": 0.09, "O101": 0.07}}, {"eV": 3.39, "spin": "up", "filling": 1.0, "share_on_the_near_atoms": 0.97, "largest_shares": {"Ti271": 0.79}}, {"eV": 6.62, "spin": "up", "filling": 0.0, "share_on_the_near_atoms": 0.42, "largest_shares": {"Ti271": 0.31}}, {"eV": 6.72, "spin": "up", "filling": 0.0, "share_on_the_near_atoms": 0.4, "largest_shares": {"Ti271": 0.3}}, {"eV": 6.78, "spin": "up", "filling": 0.0, "share_on_the_near_atoms": 0.76, "largest_shares": {"Ti271": 0.61}}], "included_correction_for_periodic_images_eV": 0.07}], "hydrogen's_vibrations_in_r²SCAN": {"charge": "+2", "stretches_with_only_that_bond's_atoms_moving_per_cm": [{"bond": "O223–H272", "length_angstrom": 0.976, "with_H": {"harmonic": 3570, "anharmonic_fundamental": 3366}, "with_D": {"harmonic": 2599, "anharmonic_fundamental": 2491}}], "harmonic_modes_of_its_H_with_all_other_atoms_held_per_cm": [646, 993, 3466], "their_zero_point_energy_eV": {"H": 0.317, "D": 0.224}}, "higher_forms_with_the_passivant": {"charge +2": {"r²SCAN": [{"eV_higher": 0.29, "net_spin_moment_mu_B": 0, "new_bonds_angstrom": {"O77–H272": 0.97, "O101–Ti271": 1.89, "O109–Ti271": 1.91, "O115–Ti271": 2.04, "O126–Ti271": 2.08, "O130–Ti271": 2.06, "O148–Ti271": 1.9}}, {"eV_higher": 0.51, "net_spin_moment_mu_B": 0, "new_bonds_angstrom": {"O101–Ti271": 1.87, "O109–Ti271": 2.24, "O109–H272": 0.97, "O115–Ti271": 1.99, "O126–Ti271": 1.87, "O130–Ti271": 2.06, "O148–Ti271": 1.9}}, {"eV_higher": 0.66, "net_spin_moment_mu_B": 0, "new_bonds_angstrom": {"O101–Ti271": 2.16, "O101–H272": 0.97, "O109–Ti271": 1.87, "O115–Ti271": 1.98, "O126–Ti271": 2.11, "O130–Ti271": 1.89, "O148–Ti271": 1.9}}, {"eV_higher": 0.72, "net_spin_moment_mu_B": 0, "new_bonds_angstrom": {"O93–H272": 1.0, "O101–Ti271": 1.89, "O109–Ti271": 1.92, "O115–Ti271": 1.94, "O126–Ti271": 2.06, "O130–Ti271": 2.04, "O148–Ti271": 1.99}}, {"eV_higher": 0.9, "net_spin_moment_mu_B": 0, "new_bonds_angstrom": {"O101–Ti271": 1.88, "O109–Ti271": 1.89, "O115–Ti271": 1.87, "O126–Ti271": 2.06, "O130–Ti271": 2.04, "O148–Ti271": 2.18, "O148–H272": 1.04}}, {"eV_higher": 0.96, "net_spin_moment_mu_B": 0, "new_bonds_angstrom": {"O101–Ti271": 1.87, "O109–Ti271": 1.89, "O115–Ti271": 1.98, "O126–Ti271": 2.11, "O130–Ti271": 2.09, "O131–H272": 0.98, "O148–Ti271": 1.94}}, {"eV_higher": 1.15, "net_spin_moment_mu_B": 0, "new_bonds_angstrom": {"O101–Ti271": 1.87, "O109–Ti271": 2.19, "O109–H272": 0.98, "O115–Ti271": 1.96, "O126–Ti271": 1.88, "O130–Ti271": 2.09, "O148–Ti271": 1.92}}]}, "charge +1": {"HSE06": [{"eV_higher": 0.12, "net_spin_moment_mu_B": 1, "new_bonds_angstrom": {"O101–Ti271": 1.98, "O109–Ti271": 2.22, "O109–H272": 0.97, "O115–Ti271": 2.01, "O126–Ti271": 2.08, "O130–Ti271": 2.12, "O148–Ti271": 1.95}}], "r²SCAN": [{"eV_higher": 0.1, "net_spin_moment_mu_B": 1, "new_bonds_angstrom": {"O101–Ti271": 1.98, "O109–Ti271": 2.22, "O109–H272": 0.98, "O115–Ti271": 2.01, "O126–Ti271": 2.09, "O130–Ti271": 2.12, "O148–Ti271": 1.94}}, {"eV_higher": 0.15, "net_spin_moment_mu_B": 1, "new_bonds_angstrom": {"O101–Ti271": 2.19, "O101–H272": 0.98, "O109–Ti271": 1.99, "O115–Ti271": 2.01, "O126–Ti271": 2.18, "O130–Ti271": 2.06, "O148–Ti271": 1.94}}, {"eV_higher": 0.38, "net_spin_moment_mu_B": 1, "new_bonds_angstrom": {"O101–Ti271": 1.93, "O109–Ti271": 2.0, "O115–Ti271": 2.02, "O126–Ti271": 2.14, "O130–Ti271": 2.09, "O148–Ti271": 2.18, "O148–H272": 1.01}}, {"eV_higher": 0.57, "net_spin_moment_mu_B": 1, "new_bonds_angstrom": {"O101–Ti271": 1.96, "O109–Ti271": 2.0, "O115–Ti271": 2.0, "O126–Ti271": 2.12, "O130–Ti271": 2.08, "O148–Ti271": 2.15, "O148–H272": 1.05}}, {"eV_higher": 0.73, "net_spin_moment_mu_B": 1, "new_bonds_angstrom": {"O101–Ti271": 1.99, "O109–Ti271": 2.15, "O109–H272": 0.99, "O115–Ti271": 2.01, "O126–Ti271": 2.09, "O130–Ti271": 2.13, "O148–Ti271": 1.95}}]}, "charge 0": {"HSE06": [{"eV_higher": 0.13, "net_spin_moment_mu_B": 0, "new_bonds_angstrom": {"O101–Ti271": 1.93, "O109–Ti271": 1.93, "O115–Ti271": 1.95, "O126–Ti271": 2.42, "O130–Ti271": 2.26, "O148–Ti271": 1.98, "Ti271–H272": 1.71}}], "r²SCAN": [{"eV_higher": 0.13, "net_spin_moment_mu_B": 0, "new_bonds_angstrom": {"O101–Ti271": 1.93, "O109–Ti271": 1.94, "O115–Ti271": 1.96, "O126–Ti271": 2.41, "O130–Ti271": 2.26, "O148–Ti271": 1.97, "Ti271–H272": 1.77}}, {"net_spin_moment_mu_B": 0, "new_bonds_angstrom": {"O101–Ti271": 2.0, "O109–Ti271": 2.01, "O115–Ti271": 2.08, "O126–Ti271": 2.22, "O130–Ti271": 2.16, "O148–Ti271": 1.97, "Ti271–H272": 1.58}}, {"eV_higher": 1.17, "net_spin_moment_mu_B": 0, "new_bonds_angstrom": {"O93–H272": 1.0, "O101–Ti271": 1.94, "O109–Ti271": 1.95, "O115–Ti271": 1.98, "O126–Ti271": 2.12, "O130–Ti271": 2.08, "O148–Ti271": 2.01}}, {"eV_higher": 1.56, "net_spin_moment_mu_B": 0, "new_bonds_angstrom": {"O101–Ti271": 1.92, "O109–Ti271": 2.15, "O109–H272": 0.98, "O115–Ti271": 2.0, "O126–Ti271": 2.01, "O130–Ti271": 2.12, "O148–Ti271": 1.96}}]}, "charge −1": {"r²SCAN": [{"eV_higher": 0.61, "net_spin_moment_mu_B": 1, "new_bonds_angstrom": {"Ga44–H272": 1.8, "Ga59–H272": 1.82, "O101–Ti271": 2.15, "O109–Ti271": 2.03, "O115–Ti271": 2.13, "O126–Ti271": 2.18, "O130–Ti271": 2.24, "O148–Ti271": 2.0, "Ti271–H272": 1.85}}]}}, "charges_tried_and_not_held_with_the_passivant": {"r²SCAN": {"−2": "an electron lay in the stack's own empty states, wholly or in part", "−3": "an electron lay in the stack's own empty states, wholly or in part", "−4": "an electron lay in the stack's own empty states, wholly or in part"}}, "run_times": ["r²SCAN relaxation in our DFT code, 23 runs (270 to 271 atoms): 60 to 564 s each on 16 vCPUs (AMD EPYC, AMD EPYC 9755, AMD EPYC 9R45, Intel Xeon, Intel Xeon 6975P-C).", "search of the defect's forms with the learned potential PET-MAD, 6 runs (270 to 271 atoms): 222 to 493 s each on 16 vCPUs (AMD EPYC, Intel Xeon).", "r²SCAN single point with a search for lower states in our DFT code, 3 runs (270 to 271 atoms): 108 to 288 s each on 16 vCPUs (AMD EPYC, Intel Xeon 6975P-C, Intel Xeon Platinum 8488C).", "r²SCAN rough single points on the proposed forms in our DFT code, 15 runs (270 to 271 atoms): 48 to 859 s each on 16 vCPUs (AMD EPYC, AMD EPYC 9755, Intel Xeon, Intel Xeon 6975P-C).", "r²SCAN relaxation in our DFT code, 46 runs (270 to 271 atoms): 11 to 39 s each on one H100.", "relaxations with a learned potential, and not DFT, 17 runs (270 to 271 atoms): 7 to 19 s each on one shared H100.", "r²SCAN single point with a search for lower states in our DFT code, 8 runs (270 to 271 atoms): 14 to 25 s each on one H100.", "HSE06 relaxation in our DFT code, 4 runs (270 to 271 atoms): 278 to 2,872 s each on 16 vCPUs (AMD EPYC, Intel Xeon, Intel Xeon 6975P-C).", "HSE06 single point with a search for lower states in our DFT code, 3 runs (270 to 271 atoms): 558 to 872 s each on 32 vCPUs (AMD EPYC, Intel Xeon).", "HSE06 relaxation in our DFT code, 10 runs (270 to 271 atoms): 15 to 53 s each on one H100.", "HSE06 single point with a search for lower states in our DFT code, 6 runs (270 to 271 atoms): 38 to 74 s each on one H100.", "HISS single point with a search for lower states in our DFT code, 6 runs (270 to 271 atoms): 61 to 95 s each on one H100.", "HISS single point with a search for lower states in our DFT code (270 atoms): 734 s on 32 vCPUs (AMD EPYC).", "TASK single point with a search for lower states in our DFT code, 6 runs (270 to 271 atoms): 16 to 20 s each on one H100.", "TASK single point with a search for lower states in our DFT code (270 atoms): 107 s on 16 vCPUs (AMD EPYC).", "r²SCAN displacements of hydrogen in our DFT code (271 atoms): 606 s on 16 vCPUs (Intel Xeon 6975P-C)."]}